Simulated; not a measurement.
{"formula": "Ac2MnScS6", "space_group": "P2_1/c", "property": "electric field gradients and quadrupole couplings", "method": {"name": "r²SCAN", "program": "dft", "known_error": "In our tests on 74 crystals, none a known magnet or with a U, 83 quadrupole couplings lay typically 10% from the measured ones, but small ones can be far off, and in four salts with nearly degenerate d orbitals Fe's Mössbauer splittings were mostly 1.6 to 3 times too large."}, "notes": ["The gradients are for atoms at rest. Vzz is the tensor's principal value of largest size. A coupling is the size of eQVzz/h, for the isotope's tabulated quadrupole moment Q (Stone, IAEA, INDC(NDS)-0833, 2021). A site's number counts its element's sites in the structure's order.", "We haven't compared a gradient at Ac with measurement, so the known error doesn't cover it.", "The gradients are those of the magnetic state, whose order, uneven filling of the orbitals or slight distortion can give a site a gradient or an asymmetry that the structure's symmetry forbids. Where it makes a site's atoms differ, the largest is given. An NQR line leaves out the hyperfine field of that order, which would split it.", "The values leave out spin–orbit coupling.", "The remaining notes are on the crystal's structure and ground state.", "r²SCAN can choose the wrong magnetic order, or give one to a crystal that really has none."], "caution": "Some of these results are doubtful; see the notes after them.", "structure": {"cell": {"a": 6.634, "b": 7.318, "c": 11.579, "beta": 124.83}, "sites": [["Mn", "2a", 0, 0, 0], ["Sc", "2d", 0.5, 0, 0.5], ["Ac", "4e", 0.2198, 0.0917, 0.7485], ["S", "4e", 0.1447, 0.1881, 0.4534], ["S", "4e", 0.259, 0.6845, 0.4564], ["S", "4e", 0.3303, 0.0112, 0.2399]], "relaxed_in": "r²SCAN", "starting_structure": "a calculated one from the Alexandria database"}, "values": {"sites": {"Mn": {"Vzz_1e21_V_per_m2": -2.1, "asymmetry": 0.86, "isotope": "55Mn", "quadrupole_coupling_size_MHz": 16.7, "highest_NQR_line_MHz": 4.53}, "Sc": {"Vzz_1e21_V_per_m2": -4.05, "asymmetry": 0.86, "Vzz_axis": "towards a neighbouring S", "isotope": "45Sc", "quadrupole_coupling_size_MHz": 21.5, "highest_NQR_line_MHz": 4.25}, "Ac": {"Vzz_1e21_V_per_m2": 10.7, "asymmetry": 0.77}, "S1": {"Vzz_1e21_V_per_m2": -2.84, "asymmetry": 0.48, "isotope": "33S", "quadrupole_coupling_size_MHz": 4.77, "highest_NQR_line_MHz": 2.47}, "S2": {"Vzz_1e21_V_per_m2": 7.14, "asymmetry": 0.17, "isotope": "33S", "quadrupole_coupling_size_MHz": 12.0, "highest_NQR_line_MHz": 6.02}, "S3": {"Vzz_1e21_V_per_m2": 6.56, "asymmetry": 0.17, "isotope": "33S", "quadrupole_coupling_size_MHz": 11.0, "highest_NQR_line_MHz": 5.53}}}, "ground_state": {"method": "r²SCAN", "program": "dft", "energy_above_hull_meV_per_atom": 28, "magnetic_order": "antiferromagnetic"}, "notes_on_the_results": {"notes": ["Where the asymmetry is near 1, Vzz's sign and axis say little.", "The remaining notes are on the crystal's structure and ground state.", "Calculated moments can open a gap as narrow as this crystal's in one that is really a metal, as r²SCAN's do in TaSe₂, though a real gap may also be wider."]}, "run_times": {"this_property": ["r²SCAN single point with electric field gradients (40 atoms, 96 k-points, spin-polarised): 3.7 min on 16 vCPUs (AMD EPYC)."]}}